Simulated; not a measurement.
{"formula": "CaRh3O6", "space_group": "P2_1/m", "property": "magnetic ground state among collinear orders", "method": {"name": "r²SCAN", "program": "dft", "known_error": "On insulators without a U in our tests, it told rightly whether a magnet has a net moment or is an antiferromagnet in 124 of 135, missed measured ordered moments by 0.4 μB on average, and gave an order to 9 of 22 that really have none. Its competing phases and elements may have used any of our builds. Put on one zero, their energies agreed within 0.13 meV per atom in nine of ten, but about one magnetic run in fifty ended in another state."}, "notes": ["The moments are spins alone, and a site's is that within a sphere whose radius is about 0.4 of its atom's shortest bond.", "A label such as Rh1 counts that element's sites, in the structure's order."], "caution": "Some of these results are doubtful; see the notes after them.", "values": {"magnetic_order": "antiferromagnetic", "kind_of_order_is_decided_in_this_method": true, "net_moment_μB_per_formula_unit": 0.0, "site_moments_μB": {"Rh1": [0.24, -0.24], "Rh2": [0.24, -0.24], "O3": [0.27, -0.27]}, "list_of_orders": [{"order": "spins opposed in none of the Rh2–Rh2 pairs at 3.07 Å, none at 3.09 Å, all of the Rh1–Rh2 pairs at 4.71 Å and all of the Rh1–Rh1 pairs at 5.17 Å", "energy_meV_per_magnetic_atom": -2.0}, {"order": "the ground state's order (spins opposed in all of the Rh2–Rh2 pairs at 3.07 Å, none at 3.09 Å, all of the Rh1–Rh2 pairs at 4.71 Å and all of the Rh1–Rh1 pairs at 5.17 Å)", "energy_meV_per_magnetic_atom": -1.8}, {"order": "spins opposed in none of the Rh2–Rh2 pairs at 3.07 Å, none at 3.09 Å, all of the Rh1–Rh2 pairs at 4.71 Å and none of the Rh1–Rh1 pairs at 5.17 Å", "energy_meV_per_magnetic_atom": -1.7}, {"order": "parallel spins", "energy_meV_per_magnetic_atom": 0}]}, "structure": {"cell": {"a": 8.793, "b": 3.093, "c": 8.95, "beta": 114.5}, "sites": [["Ca", "2e", 0.1257, 0.25, 0.389], ["Rh", "2e", 0.2498, 0.25, 0.7629], ["Rh", "2e", 0.4527, 0.25, 0.339], ["Rh", "2e", 0.8545, 0.25, 0.0015], ["O", "2e", 0.0475, 0.25, 0.8224], ["O", "2e", 0.2316, 0.25, 0.1507], ["O", "2e", 0.4494, 0.25, 0.7245], ["O", "2e", 0.6438, 0.25, 0.5732], ["O", "2e", 0.6764, 0.25, 0.0789], ["O", "2e", 0.8535, 0.25, 0.3982]], "relaxed_in": "r²SCAN", "starting_structure": "a calculated one from the Alexandria database"}, "ground_state": {"method": "r²SCAN", "program": "dft", "energy_above_hull_meV_per_atom": 84}, "notes_on_the_results": {"notes": ["By their coarse meshes of k-points, the list's energies can be several meV off.", "The crystal lies 84 meV per atom above another structure of this formula, one built by analogy with a form of CaMn₃O₆, in space group P2_1/c.", "Spins are opposed in all of the Rh2–Rh2 pairs at 3.07 Å and in none of the Rh1–Rh1 pairs at 3.09 Å.", "This is the lowest state found from 26 collinear starts. The list's distances and energies, per magnetic atom, are from rougher runs with fewer k-points, on the structure relaxed from parallel spins. With the full k-points, and relaxed only where that promised a gain, this state lies 1.8 meV per magnetic atom below parallel spins. Relaxing this order promised next to no gain, so its structure is the one to which the parallel start relaxed. The order that is lowest in the list has no final run to set against this one, so the pattern of the opposed spins is in doubt. The list leaves out further states, from −1.2 up. The atoms that count as magnetic here are 2/3 of the Rh.", "In r²SCAN, a gap as narrow as this crystal's is often half the real one, or less."]}}